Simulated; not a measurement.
{"formula": "La3ZnGaSe7", "space_group": "P6_3", "property": "refractive index and optical absorption", "method": {"name": "r²SCAN+rVV10 by independent particles, moved to HSE06's gap, without excitons, local fields, phonons or spin–orbit coupling", "program": "dft", "known_error": "In our tests on 54 crystals with direct gaps over 1.2 eV, it missed the refractive index measured below the gap by 3% on average, while Abbe numbers were about a quarter too high, and absorption near the edge was often only half the measured."}, "notes": ["r²SCAN+rVV10 misplaces the f levels of La, so the transitions from or to them are unreliable.", "The onsets share the error of HSE06's gap. In our tests on 150 semiconductors to which it gave 1 to 4 eV, HSE06 missed the measured gap by 0.3 eV on average, and was up to about 1 eV too narrow in ionic ones.", "Coordinates of k are in the reciprocal axes of the conventional cell.", "The remaining notes are on the crystal's structure and ground state.", "The gap in r²SCAN+rVV10 is typically 20 to 30% too narrow, by our tests."], "caution": "Some of these results are doubtful; see the notes after them.", "values": {"refractive_index_at_long_wavelengths": 2.7, "electronic_permittivity": 7.27, "refractive_index_at_589_nm": 2.92, "refractive_index_at_589_nm_by_polarisation": {"across c": 2.95, "along c": 2.84}, "birefringence_at_long_wavelengths": 0.098, "birefringence_at_589_nm": 0.113, "abbe_number": null, "onset_of_direct_absorption_at_1_per_μm_eV": 3.0, "onset_above_band_gap_eV": 0.55, "onset_of_direct_absorption_at_10_per_μm_eV": 3.38, "direct_absorption_at_589_nm_per_μm": 0, "efficiency_of_an_ideal_solar_cell_0.5_μm_thick_by_direct_absorption_percent": 4.3}, "structure": {"cell": {"a": 10.616, "c": 6.366}, "sites": [["La", "6c", 0.1458, 0.3744, 0], ["Zn", "2a", 0, 0, 0.4359], ["Ga", "2b", "1/3", "2/3", 0.5872], ["Se", "2b", "1/3", "2/3", 0.2146], ["Se", "6c", 0.0934, 0.5736, 0.7328], ["Se", "6c", 0.1007, 0.2547, 0.4677]], "relaxed_in": "r²SCAN+rVV10", "starting_structure": "a guess, made by putting other elements into another crystal's structure, and relaxing or resizing it with learned potentials"}, "ground_state": {"method": "r²SCAN+rVV10", "program": "dft", "energy_above_hull_meV_per_atom": 0, "magnetic_order": "none"}, "notes_on_the_results": {"notes": ["Every transition is moved up by 0.48 eV, which makes the least direct gap 2.72 eV, as in HSE06. The band gap in HSE06 is 2.45 eV, and without phonons nothing is absorbed between the two.", "The transition across r²SCAN+rVV10's least direct gap, at a point near k = (0, 0, 0.19), is forbidden or nearly so: its Kane energy 2|p|²/m is under 0.01 eV. The first transition at that point whose mean Kane energy is 1 eV or more lies 0.77 eV higher.", "The polarisations' onsets lie close together: their spread, from where one reaches 1 per μm to where all do, is 0.04 eV.", "Up to 10 eV, the mean ε₂, smoothed by 0.1 eV, has a peak of 11 at 4.6 eV.", "The mean index rises by 0.2026 from 656 to 486 nm, for an Abbe number of 9.5, which doesn't count, since the crystal absorbs at or near those wavelengths.", "Sunlight (AM1.5G) offers 6.8 mA/cm² above the band gap of 2.45 eV, of which a film 500 nm thick on a mirror, with no reflection at its front, absorbs 2.2 by direct transitions. With only the radiative loss of a perfect absorber with that gap, a film's efficiency would be 4.3%.", "Spin–orbit coupling, which is left out, narrows the least direct gap by 0.15 eV, and may move the onsets by as much."]}, "run_times": {"this_property": ["HSE06 single point with band energies (24 atoms, 36 k-points, bands at 5 k-points): 1.8 min on 32 vCPUs (AMD EPYC).", "r²SCAN+rVV10 single point with independent-particle optics (24 atoms, 45 k-points, 354 bands, k·p interpolation between the k-points): 4.3 min on 4 vCPUs (AMD EPYC).", "r²SCAN+rVV10 single point with independent-particle optics (24 atoms, 45 k-points, 1 k-point for the optics, 115 empty bands): 50 s on 16 vCPUs (AMD EPYC).", "Together these used 88 vCPU-minutes."]}}